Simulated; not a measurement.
{"formula": "KCuPuS3", "space_group": "Cmcm", "property": "electric field gradients and quadrupole couplings", "method": {"name": "r²SCAN", "program": "dft", "known_error": "In our tests on 74 crystals, none a known magnet or with a U, 83 quadrupole couplings lay typically 10% from the measured ones, but small ones can be far off, and in four salts with nearly degenerate d orbitals Fe's Mössbauer splittings were mostly 1.6 to 3 times too large."}, "notes": ["The gradients are for atoms at rest. Vzz is the tensor's principal value of largest size. A coupling is the size of eQVzz/h, for the isotope's tabulated quadrupole moment Q (Stone, IAEA, INDC(NDS)-0833, 2021). A site's number counts its element's sites in the structure's order.", "Spin–orbit coupling is left out, which can move the gradients at and beside Pu. In our tests it moved some heavy elements' by next to nothing, and Bi's in Bi₂Se₃ by over half.", "The gradients are those of the magnetic state, whose order, uneven filling of the orbitals or slight distortion can give a site a gradient or an asymmetry that the structure's symmetry forbids. Where it makes a site's atoms differ, the largest is given. An NQR line leaves out the hyperfine field of that order, which would split it.", "The remaining notes are on the crystal's structure and ground state.", "A partly filled 5f shell has several states in r²SCAN, and a calculation can end in one that is up to 0.1 eV per atom above the lowest, with another gap and another ranking of the magnetic orders.", "r²SCAN puts the filled 5f levels of plutonium too high and the empty ones too low, so the real gap may be much wider than r²SCAN's.", "r²SCAN can choose the wrong magnetic order, or give one to a crystal that really has none."], "caution": "The crystal's structure or ground state is in some doubt; see the notes after the results.", "values": {"sites": {"K": {"Vzz_1e21_V_per_m2": -0.55, "asymmetry": 0.16, "isotope": "39K", "quadrupole_coupling_size_MHz": 0.797, "highest_NQR_line_MHz": 0.4}, "Cu": {"Vzz_1e21_V_per_m2": -0.71, "asymmetry": 0.67, "Vzz_axis": "along c", "isotope": "63Cu", "quadrupole_coupling_size_MHz": 3.78, "highest_NQR_line_MHz": 2.03}, "Pu": {"Vzz_1e21_V_per_m2": null}, "S1": {"Vzz_1e21_V_per_m2": 5.6, "asymmetry": 0.31, "isotope": "33S", "quadrupole_coupling_size_MHz": 9.4, "highest_NQR_line_MHz": 4.77}, "S2": {"Vzz_1e21_V_per_m2": 3.87, "asymmetry": 0.25, "isotope": "33S", "quadrupole_coupling_size_MHz": 6.5, "highest_NQR_line_MHz": 3.28}}}, "structure": {"cell": {"a": 3.994, "b": 13.852, "c": 10.314}, "sites": [["K", "4c", 0, 0.257, 0.25], ["Cu", "4c", 0, 0.5342, 0.25], ["Pu", "4a", 0, 0, 0], ["S", "4c", 0, 0.9394, 0.25], ["S", "8f", 0, 0.3775, 0.5632]], "relaxed_in": "r²SCAN", "starting_structure": "a calculated one from the Alexandria database"}, "ground_state": {"method": "r²SCAN", "program": "dft", "energy_above_hull_meV_per_atom": 0, "magnetic_order": "ferromagnetic", "kind_of_order_is_decided_in_this_method": false}, "notes_on_the_results": {"notes": ["In 10²¹ V/m², Vzz comes out as −24.9 (asymmetry 0.49) at Pu. That isn't given as a value, since the f shell may be partly filled, and this calculation can't be relied on for which of its orbitals are filled.", "By Löwdin's projections, Cu's d orbitals hold 9.70 electrons, and dxy + dx²−y² − (dxz + dyz)/2 − dz² is +0.06, with z along the axis of Vzz. These counts move charge from anions to cations, so they compare only between sites with like neighbours, and to about 0.03 electron. A positive imbalance makes Vzz more positive, but uneven p orbitals, which aren't counted, often outweigh it.", "The remaining notes are on the crystal's structure and ground state.", "The ground state's moments on plutonium are the spins alone, without the orbital moments that spin–orbit coupling brings. The real moments on plutonium, and their order, may be quite different, or they may vanish.", "The magnetic order is undecided, since the lowest states are too close to rank with confidence."]}, "run_times": {"this_property": ["r²SCAN single point with electric field gradients (12 atoms, 144 k-points, spin-polarised): 48 s on 16 vCPUs (Intel Xeon).", "r²SCAN single point (12 atoms, 144 k-points, spin-polarised): 20 s on 16 vCPUs (AMD EPYC).", "Together these used 18 vCPU-minutes."]}}